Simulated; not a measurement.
{"formula": "W2MoSe2S4", "space_group": "P-6m2", "property": "point defect", "of": {"defect": "S on Se's site"}, "method": {"name": "r²SCAN+rVV10 supercell at one k-point, searched from several starting structures in PBEsol, corrected for its size, and set against HSE06's band edges", "program": "VASP 6.6.1, with our DFT code for the band edges and the permittivity, and pydefect 0.10.1 for the correction"}, "notes": ["Charges from +2 to −2 were calculated, in a supercell of 81 atoms whose images lie 9.6 Å apart. There, at one mean-value k-point, away from Γ, VASP relaxed 15 defect structures with PBEsol, and then, with r²SCAN+rVV10, the best at each charge that the defect held. A relaxation stops, often at its first step in the second functional, once it is predicted to gain under 4 meV more in the first or 8 meV in the second, and that gain is counted. One that runs out of steps may have up to 50 meV left. The size correction (after Kumagai and Oba) uses a static permittivity of 5.1 to 14.0 by axis.", "An electron that might trap itself beside it wasn't sought. Only the nearest neighbours are listed, so longer bonds may be left out.", "The remaining notes are on the crystal's structure and ground state.", "The gap in r²SCAN+rVV10 is typically 20 to 30% too narrow, by our tests."], "caution": "Some of these results are doubtful; see the notes after them.", "structure": {"cell": {"a": 3.21, "c": 19.655}, "sites": [["W", "2g", 0, 0, 0.327], ["Mo", "1c", "1/3", "2/3", 0], ["Se", "2g", 0, 0, 0.086], ["S", "2h", "1/3", "2/3", 0.2481], ["S", "2h", "1/3", "2/3", 0.4058]], "relaxed_in": "r²SCAN+rVV10", "starting_structure": "a calculated one from the Alexandria database"}, "values": {"host_band_gap_eV": 1.48, "stable_charges": [0], "transition_levels": [], "formation_energy_with_fermi_level_at_valence_band_top_eV": {"0": -0.11}, "formation_energy_with_fermi_level_in_mid_gap_eV": -0.11, "growth_for_these_energies": {"favours_the_defect": "most", "chemical_potentials_from_elements_at_0_K_eV": {"S": -0.36, "Se": 0.0}, "in_equilibrium_with": ["the phases into which the crystal would decompose, in its place", "solid MoSe₂ from the Materials Project", "solid Mo₃Se₄S₂ from our own calculations"]}, "opposite_growth": {"chemical_potentials_from_elements_at_0_K_eV": {"S": -0.45, "Se": 0.0}, "in_equilibrium_with": ["the phases into which the crystal would decompose, in its place", "solid WS₂ from the Materials Project", "solid MoSe₂ from the Materials Project", "solid W₂MoSe₆ from our own calculations"], "adds_to_formation_energy_eV": 0.09}}, "ground_state": {"method": "r²SCAN+rVV10", "program": "our DFT code", "energy_above_hull_meV_per_atom": 20, "magnetic_order": "none"}, "notes_on_the_results": {"notes": ["Its formation energy is below zero at every Fermi level, so either the crystal takes up this defect in bulk, or a competing phase that would limit it isn't listed.", "Aligned by the mean electrostatic potential, HSE06's valence-band top lies 0.23 eV below r²SCAN+rVV10's, and its conduction-band bottom 0.12 eV above r²SCAN+rVV10's, whose gap is 1.13 eV with the supercell's settings. These values leave out spin–orbit coupling, which narrows the ground state's gap by 0.05 eV. Unless it is said below, a deep level stays put while those edges move, so its depth changes by that edge's shift.", "The defect is neutral at every Fermi level, with no level in the gap.", "At a charge of 0, it has 3 Mo at 2.38 Å, where Se had 3 Mo at 2.51 Å.", "These energies put the crystal 20 meV per atom above its competing phases of other formulas, which is within the functional's error, so it is taken as level with them, which narrows the chemical potentials' range or fixes them."], "on_the_method": {"known_error": "This sort of defect wasn't checked systematically, but donors' levels deeper than 0.1 eV were 0.4 eV from measured ones on average, and anion vacancies' 0.6 eV; formation energies were 0.5 eV off for Schottky and Frenkel pairs, nearly all in halides, and a like calculation of neutral oxygen vacancies was 0.8 eV off."}}, "run_times": {"this_property": ["Our DFT code, r²SCAN single point, 2 runs (9 atoms): 16 s (98 k-points) and 18 s (288 k-points) on 4 vCPUs (AMD EPYC).", "Our DFT code, r²SCAN single point with band energies, 3 runs (9 atoms, 98 k-points): from 13 s (bands at 28 k-points) to 22 s (bands at 67 k-points) on 4 vCPUs (AMD EPYC), summing to 48 s.", "Our DFT code, HSE06 single point with band energies (9 atoms, 162 k-points, bands at 1 k-point): 62 s on 16 vCPUs (Intel Xeon).", "Our DFT code, r²SCAN single point with band energies (9 atoms, 162 k-points, bands at 4 k-points): 8 s on 4 vCPUs (Intel Xeon).", "Our DFT code, r²SCAN DFPT Γ-point phonons, permittivity and Born charges with their ground state (9 atoms, 200 k-points, further k-points of its own for the field's response): 52 s on 16 vCPUs (Intel Xeon).", "pydefect, finite-size charge corrections, 12 runs: 2 to 4 s each on 4 vCPUs, summing to 33 s.", "Its runs, timed or not, include those on the perfect crystal, and any on an element, but not those behind its hull of competing phases."]}}